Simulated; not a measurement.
{"formula": "Ca2CuRh3O8", "space_group": "Cm", "property": "piezoelectric response", "method": {"name": "PBEsol+U (U = 7 eV on Cu and 3.5 eV on Rh), from the Berry phases and stresses of strained cells, the Born charges and the vibrations at Γ, at 0 K, in its magnetic order", "program": "dft", "known_error": "In our tests of r²SCAN on three crystals like wurtzite, d₃₃ was 2 to 20% from the measured one, and a soft crystal's coefficients, or those whose electrons' and atoms' parts largely cancel, can be much further off; none of those tests was on a magnet or was in PBEsol+U."}, "notes": ["The coefficients are the independent ones of one domain, in Voigt's notation, with x along a and y in the plane of a and b. e is for a held strain, and d for a free crystal. Both change sign in the inverted crystal.", "The remaining notes are on the crystal's structure and ground state.", "r²SCAN binds monovalent Cu in oxides too weakly against divalent Cu and the metal, by about 0.1 eV for each Cu atom in our test against measurement. So it makes Cu₂O unstable against CuO and Cu, though the real one is stable.", "r²SCAN can choose the wrong magnetic order, or give one to a crystal that really has none."], "caution": "The crystal's structure or ground state is in some doubt; see the notes after the results.", "structure": {"cell": {"a": 10.469, "b": 6.286, "c": 6.589, "beta": 125.25}, "sites": [["Ca", "2a", 0, 0, 0], ["Ca", "2a", 0.3694, 0, 0.1086], ["Cu", "2a", 0.5632, 0, 0.7154], ["Rh", "2a", 0.0025, 0, 0.4966], ["Rh", "4b", 0.2531, 0.2513, 0.4999], ["O", "2a", 0.2424, 0, 0.6918], ["O", "2a", 0.2635, 0, 0.3161], ["O", "2a", 0.738, 0, 0.6872], ["O", "2a", 0.7651, 0, 0.3114], ["O", "4b", 0.0205, 0.2206, 0.2967], ["O", "4b", 0.4952, 0.2788, 0.7114]], "relaxed_in": "r²SCAN", "starting_structure": "a calculated one from the Alexandria database"}, "values": {"largest_longitudinal_e_C_per_m2": 0.81, "largest_longitudinal_d_pC_per_N": 40.9, "largest_shear_d_pC_per_N": 69.2, "size_of_hydrostatic_d_pC_per_N": 8.7, "largest_longitudinal_g_mV_m_per_N": 190, "largest_thickness_coupling_k2_percent": 3.4, "largest_shear_thickness_coupling_k2_percent": 19.9, "largest_clamped_film_e31f_C_per_m2": 1.8, "largest_harvesting_figure_GPa": 15.8, "e_C_per_m2": {"e11": 0.12, "e12": 0.26, "e13": -0.22, "e15": 0.76, "e24": 0.36, "e26": 0.31, "e31": 0.35, "e32": 0.08, "e33": -0.24, "e35": 0.25}, "d_pC_per_N": {"d11": 9.2, "d12": -2.2, "d13": 1.1, "d15": 69.1, "d24": 18.6, "d26": 7.2, "d31": 6.2, "d32": -1.5, "d33": -1.6, "d35": 25.4}, "elastic_constants_GPa": {"C11": 196, "C12": 122, "C13": 77.2, "C22": 257, "C23": 86.1, "C33": 160, "C44": 20.5, "C55": 13.9, "C66": 51.5, "C15": -21.7, "C25": -5.8, "C35": -13.3, "C46": -3.5}}, "ground_state": {"method": "r²SCAN", "program": "dft", "energy_above_hull_meV_per_atom": 69, "magnetic_order": "antiferromagnetic"}, "notes_on_the_results": {"notes": ["In r²SCAN the gap is under 0.3 eV, so the crystal was relaxed again in PBEsol+U, with a U of 7 eV on Cu and 3.5 eV on Rh. These results are for that crystal, and the structure that is given is the one from which it began. The new cell is 1.2% smaller, and its gap on the k-mesh is 0.32 eV. Part of any difference from a crystal whose values are in another functional is then the functional's.", "The longitudinal e is largest in size along (x, y, z) = (0.84, 0.00, 0.55), at +0.81 C/m². Of that, −0.05 comes from the electrons with the atoms held, and +0.86 from the atoms' shifts, to which the vibration at 479 cm⁻¹ (93% O, by kinetic energy) gives +0.49.", "A plate's most nearly longitudinal thickness vibration has a coupling k² of up to 3.4%, with the plate's normal along (x, y, z) = (0.74, 0.00, 0.67). Along it, the static permittivity with the cell held is 18.1, and the stiffness against stretching is 108 GPa. A shear thickness vibration's k² is up to 19.9%, with the normal along (x, y, z) = (1.00, 0.00, 0.03). Its motion is along (x, y, z) = (0.10, 0.00, 0.99), with an e of 0.77 C/m² in size and a stiffness at zero field of 11.2 GPa. The static permittivity along that normal is 23.8.", "In a film that its substrate holds in the plane, the transverse coefficient e₃₁,f, which is the charge on its faces for a stretch in the plane, is up to 1.80 C/m² in size, with the film's normal along (x, y, z) = (0.93, 0.00, 0.37). With that normal, e₃₁,f is −1.80 C/m² for a stretch along (x, y, z) = (−0.37, 0.00, 0.93), against −0.56 for one across that. Of the −1.80, +0.02 comes from the electrons with the atoms held, and −1.82 from the atoms' shifts. The harvesting figure e₃₁,f²/ε is up to 15.8 GPa, with the normal along (x, y, z) = (0.89, 0.00, 0.45), where e₃₁,f is 1.77 C/m² in size and the film's relative permittivity is 22.4.", "In size, the largest longitudinal d is 40.9 pC/N, along (x, y, z) = (0.81, 0.00, 0.59). The largest voltage coefficient g of a plate with electrodes on its faces, which is d over the free crystal's permittivity, both along its normal, is 190 mV m/N, along (x, y, z) = (0.69, 0.00, 0.72). The largest shear coefficient of any cut is 69.2 pC/N in size, with the field along a, and the shear in a plane that contains the field. The hydrostatic coefficient, which is the polarisation that an equal pressure on all sides gives, is 8.7 pC/N in size.", "The remaining notes are on the crystal's structure and ground state.", "The crystal's relaxation began in space group R3m with 14 atoms in the primitive cell, and didn't keep that symmetry.", "Without a U, the gap in r²SCAN of a compound with moments on an open d shell can be several times too narrow.", "The ground state leaves out spin–orbit coupling, which is strong on Rh, and can change or remove the moments, and with them the order and any gap."]}, "run_times": {"this_property": ["PBEsol+U single point, 6 runs (28 atoms, 30 k-points, spin-polarised): 23 s to 2.0 min each on 4 vCPUs, summing to 5.4 min.", "PBEsol+U single point, 2 runs (28 atoms, spin-polarised): 21 s (128 k-points) and 26 s (108 k-points) on 16 vCPUs (AMD EPYC).", "PBEsol+U search for the lowest filling of the orbitals (28 atoms, 9 k-points, spin-polarised, light settings): 2.3 min on 4 vCPUs (Intel Xeon).", "PBEsol+U relaxation (28 atoms, 64 k-points, spin-polarised, 9 steps): 35 s on 16 vCPUs (AMD EPYC).", "PBEsol+U single point with band energies, 2 runs (28 atoms, 108 k-points, spin-polarised): 22 s (bands at 10 k-points) and 63 s (bands at 110 k-points) on 16 vCPUs (AMD EPYC).", "PBEsol+U DFPT Γ-point phonons, permittivity and Born charges with their ground state (28 atoms, 108 k-points, further k-points of its own for the field's response, spin-polarised): 11 min on 16 vCPUs (Intel Xeon).", "PBEsol+U single point with Berry-phase polarisation, 9 runs (28 atoms, 245 k-points, spin-polarised): 37 s to 5.0 min each on 16 vCPUs, summing to 14 min.", "Together these used 8.0 vCPU-hours."]}}